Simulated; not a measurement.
{"formula": "AlTe", "space_group": "P6_3/mmc", "property": "infrared spectrum", "method": {"name": "r²SCAN+rVV10, from the harmonic vibrations at Γ and the Born charges, with the response to a field in r²SCAN", "program": "dft", "known_error": "In our tests of r²SCAN on 200 measured infrared and Raman lines of 41 crystals, half of the frequencies were within 1.6% and nine in ten within 7%, soft ones worst, but no intensity was compared with a measurement."}, "notes": ["Only a few kinds of bond are examined in naming a mode's motion, so it may also stretch others.", "The lines are at their harmonic, transverse frequencies. Stability away from Γ wasn't calculated. Intensities are areas, averaged over directions and for a mole of the formula as it's written. A relative one has the largest as 100, and is null where symmetry forbids the line. Brackets give the direction of the field that is absorbed. Only the main shares of the kinetic energy are given.", "The values leave out spin–orbit coupling.", "The remaining notes are on the crystal's structure and ground state.", "Without spin–orbit coupling, a narrow gap in r²SCAN+rVV10 of a compound of Sb, Te, Hg or Tl can be too wide as well as too narrow."], "caution": "Some of these results are doubtful; see the notes after them.", "structure": {"cell": {"a": 4.08, "c": 17.404}, "sites": [["Al", "4f", "1/3", "2/3", 0.1764], ["Te", "4f", "1/3", "2/3", 0.6035]], "relaxed_in": "r²SCAN+rVV10", "starting_structure": "a calculated one, made by putting other elements into a structure from the Materials Project or the Crystallography Open Database and relaxing it with the learned potential PET-OMat"}, "values": {"infrared_active_lines": 2, "strongest_line_cm-1": 261, "its_intensity_km_per_mol": 337, "total_intensity_km_per_mol": 365, "highest_polar_longitudinal_frequency_cm-1": 293, "lines": [{"frequency_cm-1": 18, "symmetry": "E2g", "relative_intensity": null, "raman_active": true, "kinetic_energy": "Te 83%, Al 17%"}, {"frequency_cm-1": 35, "symmetry": "B1g", "relative_intensity": null, "raman_active": false, "kinetic_energy": "Te 83%, Al 17%"}, {"frequency_cm-1": 48, "symmetry": "E2u", "relative_intensity": null, "raman_active": false, "kinetic_energy": "Te 85%"}, {"frequency_cm-1": 51, "symmetry": "E1g", "relative_intensity": null, "raman_active": true, "kinetic_energy": "Te 85%"}, {"frequency_cm-1": 96, "symmetry": "B2u", "relative_intensity": null, "raman_active": false, "kinetic_energy": "Te 97%"}, {"frequency_cm-1": 101, "symmetry": "A1g", "relative_intensity": null, "raman_active": true, "kinetic_energy": "Te 97%"}, {"frequency_cm-1": 261, "symmetry": "E2g", "relative_intensity": null, "raman_active": true, "kinetic_energy": "Al 83%, Te 17%", "motion": "stretches Al–Te"}, {"frequency_cm-1": 261, "symmetry": "E1u (⊥ c)", "relative_intensity": 100, "raman_active": false, "kinetic_energy": "Al 83%, Te 17%", "motion": "stretches Al–Te"}, {"frequency_cm-1": 263, "symmetry": "E1g", "relative_intensity": null, "raman_active": true, "kinetic_energy": "Al 85%", "motion": "stretches Al–Te"}, {"frequency_cm-1": 263, "symmetry": "E2u", "relative_intensity": null, "raman_active": false, "kinetic_energy": "Al 85%", "motion": "stretches Al–Te"}, {"frequency_cm-1": 278, "symmetry": "A2u (∥ c)", "relative_intensity": 8, "raman_active": false, "kinetic_energy": "Al 83%, Te 17%"}, {"frequency_cm-1": 284, "symmetry": "B1g", "relative_intensity": null, "raman_active": false, "kinetic_energy": "Al 83%, Te 17%"}, {"frequency_cm-1": 438, "symmetry": "A1g", "relative_intensity": null, "raman_active": true, "kinetic_energy": "Al 97%"}, {"frequency_cm-1": 438, "symmetry": "B2u", "relative_intensity": null, "raman_active": false, "kinetic_energy": "Al 97%"}]}, "ground_state": {"method": "r²SCAN+rVV10", "program": "dft", "energy_above_hull_meV_per_atom": 2, "magnetic_order": "none"}, "notes_on_the_results": {"notes": ["By symmetry, the optical modes are 2A1g + 2E1g + 2E2g, seen in Raman spectra alone; A2u + E1u, seen in infrared spectra alone; and 2B1g + 2B2u + 2E2u, seen in neither.", "The Born charges, as means over directions and each element's atoms, are 1.57 for Al and −1.57 for Te. A line's dipole needn't follow from the mean Born charges, since their principal values run from 0.80 to 1.96 for Al and from −1.96 to −0.80 for Te.", "The lowest vibration at Γ, at 18 cm⁻¹, is too near zero to tell whether the crystal would distort."]}, "run_times": {"this_property": ["r²SCAN+rVV10 finite-difference Γ-point phonons with their ground state (8 atoms, 98 k-points): 14 s on 16 vCPUs (AMD EPYC).", "r²SCAN DFPT permittivity and Born charges with their ground state (8 atoms, 98 k-points, 243-point k-mesh for the density and further k-points of its own for the field's response): 27 s on 16 vCPUs (AMD EPYC).", "Together these used 11 vCPU-minutes."]}}